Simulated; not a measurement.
{"material": "amorphous Si₆₄H₂₇N₉ at 2.093 g/cm³", "nominal_atomic_percent": {"H": 27.0, "N": 9.0, "Si": 64.0}, "how_its_cells_were_made": "Learned potentials (NEPs) cooled 6 melts of about 122 atoms (starting temperature 2600 to 3000 K) at 6.6 to 96 K/ps, at the stated density. Of several coolings of each, the amorphous one of lowest energy was annealed by the learned potential PET-MAD. The amorphous ones were 6 from NEP89. VASP, in r²SCAN+rVV10 without spin, then relaxed each glass's atoms at 0 K. Springs hindered gas molecules from forming while it was hot. The density is an input. So fast a quench leaves far more dangling bonds than a real film has, and the composition may really crystallise or unmix.", "cell": "Number 6 of 6. One cell's values scatter about the glass's.", "atoms_in_the_cell": {"H": 33, "N": 11, "Si": 78}, "structure": {"method": "A learned potential's quench, last relaxed in r²SCAN+rVV10 by our DFT code.", "cubic_cell_side_angstrom": 12.357, "positions_angstrom": {"H": [[5.32, 1.44, 5.82], [0.55, 4.77, 4.65], [10.6, 4.96, 5.26], [3.14, 9.92, 7.09], [12.27, 10.21, 4.51], [0.76, 5.27, 11.06], [3.55, 3.57, 0.88], [1.91, 6.77, 5.33], [6.89, 5.59, 3.24], [12.11, 6.58, 2.37], [8.94, 11.26, 11.49], [5.85, 6.6, 2.39], [12.23, 6.21, 6.48], [5.89, 4.08, 2.1], [7.37, 10.08, 3.59], [5.26, 3.75, 11.52], [6.12, 4.19, 5.19], [7.72, 5.06, 0.87], [7.8, 10.64, 1.32], [10.81, 1.17, 2.07], [3.31, 5.02, 11.12], [4.09, 6.5, 9.45], [3.78, 5.93, 4.28], [8.19, 9.84, 8.5], [5.18, 6.01, 7.66], [1.98, 11.18, 4.71], [4.19, 6.61, 2.5], [5.53, 9.34, 3.09], [9.46, 6.41, 0.05], [7.11, 8.26, 5.08], [3.46, 9.62, 2.01], [5.63, 6.8, 11.69], [0.69, 2.07, 6.47]], "N": [[6.03, 3.22, 1.58], [5.38, 3.82, 4.6], [8.83, 12.15, 3.27], [7.32, 0.86, 1.1], [4.14, 1.67, 3.46], [6.18, 11.54, 11.43], [6.88, 1.56, 3.77], [4.62, 1.32, 12.35], [5.13, 11.64, 1.8], [5.49, 9.12, 0.45], [4.97, 6.66, 1.88]], "Si": [[3.25, 4.07, 7.02], [8.32, 1.47, 9.77], [7.08, 10.74, 8.04], [10.42, 5.39, 9.11], [1.95, 8.25, 5.4], [9.22, 3.51, 2.84], [11.86, 5.73, 5.13], [10.4, 3.46, 0.75], [0.78, 10.41, 1.68], [7.99, 3.51, 6.77], [6.4, 6.87, 7.47], [10.35, 9.24, 9.62], [11.51, 7.37, 3.49], [6.54, 12.24, 9.81], [11.8, 10.72, 10.7], [11.87, 3.73, 8.4], [0.73, 9.04, 7.29], [8.25, 0.87, 4.54], [6.14, 9.8, 11.33], [8.35, 8.82, 10.89], [1.54, 4.96, 8.33], [11.91, 12.33, 8.95], [10.08, 1.78, 11.43], [0.64, 9.19, 3.7], [7.89, 7.09, 9.27], [10.77, 10.39, 1.57], [10.36, 11.34, 3.66], [9.79, 0.74, 8.01], [9.63, 10.26, 5.63], [8.32, 5.59, 3.66], [7.1, 3.36, 8.93], [9.25, 7.6, 2.87], [3.16, 11.58, 9.88], [9.67, 8.41, 0.66], [3.93, 0.04, 2.86], [1.03, 2.01, 2.51], [2.71, 2.59, 3.96], [5.82, 0.16, 0.46], [10.08, 2.32, 4.68], [8.39, 11.97, 1.64], [5.55, 9.06, 7.52], [1.58, 2.47, 11.31], [8.32, 4.97, 10.07], [3.81, 4.52, 4.78], [11.49, 7.24, 10.05], [8.35, 11.99, 6.53], [3.15, 7.58, 9.88], [8.07, 5.79, 6.1], [8.13, 9.05, 4.33], [5.46, 2.1, 4.5], [1.13, 7.27, 8.78], [7.27, 2.24, 2.2], [4.47, 9.5, 9.63], [10.71, 8.99, 7.29], [3.47, 11.33, 4.88], [2.84, 4.03, 10.1], [1.51, 11.27, 8.1], [0.47, 3.55, 0.79], [4.84, 7.49, 0.39], [4.93, 9.92, 1.88], [2.17, 2.13, 6.23], [2.99, 0.64, 11.89], [9.58, 6.91, 7.53], [3.91, 9.34, 5.91], [4.84, 3.0, 0.37], [0.95, 9.26, 12.07], [11.74, 7.55, 12.31], [3.18, 0.15, 6.88], [8.88, 5.04, 12.29], [1.97, 0.07, 1.58], [12.04, 2.02, 10.03], [0.92, 5.79, 0.12], [10.23, 2.82, 6.94], [11.51, 1.04, 3.41], [4.57, 0.77, 8.73], [10.17, 11.88, 12.11], [2.58, 7.48, 12.1], [4.65, 3.15, 8.78]]}}, "density": {"method": "It's an input.", "g_per_cm3": 2.09}, "pressure": {"method": "The static pressure at that density, in r²SCAN+rVV10 by our DFT code.", "known_error": "It was within 1.5 GPa of VASP's in 19 films. It depends on the quench, and isn't a prediction of a deposited film's stress.", "gpa": 0.4}, "thermal_conductivity": {"method": "Calculated by the harmonic theory of Allen and Feldman, in r²SCAN+rVV10 without spin, by our plane-wave PAW DFT code. That relaxed the cell's atoms again at its volume, to 0.003 eV/Å, and found its force constants by perturbation theory, at 500 eV and the k-point (¼, ¼, ¼). They were interpolated to 4×4×4 wavevectors, with the long-ranged forces of the Born charges. A mode's diffusivity sums its couplings to the others by the heat flux, and we gave that sum's delta function a Gaussian's standard deviation of 1.2 meV, which is four spacings of the lower half of the modes. The modes have Bose–Einstein statistics, and the structure is frozen at every temperature. Anharmonicity, the long free paths of sound waves, any electrons' heat and a film's interfaces are left out.", "known_error": "It failed its check, and can read far too low. For 17 films of silicon nitride, silicon and carbon at room temperature, it gave a median 0.7 of the measured value, and 0.4 to 1.0 for eight in ten. It told them apart no better than one constant does. Hydrogenated silicon came out at a third of the measured value, and a bulk diamond-like carbon at under a tenth. Three carbon films read 0.8 to 1.5 at room temperature, and 0.4 to 0.9 at 100 K.", "cautions": ["Some of these results are doubtful; see the notes after them."], "at_300_k_w_per_m_k": 0.552, "along_x_y_and_z_at_300_k_w_per_m_k": [0.544, 0.522, 0.59], "by_temperature_w_per_m_k": {"100 K": 0.329, "150 K": 0.43, "200 K": 0.49, "250 K": 0.528, "300 K": 0.552, "400 K": 0.58, "500 K": 0.595, "600 K": 0.603}, "notes_on_the_results": {"cautions": ["In this cell, halving or doubling the Gaussian changes the value at 100 K by 10%."]}}, "dielectric_response": {"method": "Perturbation theory in r²SCAN+rVV10 by our DFT code, on a shifted 2×2×2 mesh, with the ions' part from the harmonic modes at Γ. One soft mode can dominate that part in a cell.", "known_error": "These weren't checked against measurements, and defect levels in a quenched cell's gap can inflate them. In 16 cells the electronic constant was a median 7% above that of a method in VASP, and the static one 11%.", "electronic_dielectric_constant": 10.6, "static_dielectric_constant": 12.8, "mean_born_charges_e": {"H": -0.49, "N": -3.02, "Si": 0.63}}, "run_times": ["r²SCAN+rVV10 relaxation, perturbation theory with a field and Allen–Feldman sums in our DFT code (122 atoms): 1,966 s on 16 vCPUs (AMD EPYC)."]}